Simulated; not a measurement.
{"formula": "BaPdBiSb", "space_group": "Cmcm", "property": "Mössbauer parameters", "of": {"nucleus": "121Sb"}, "method": {"name": "r²SCAN+rVV10", "program": "dft", "known_error": "In our tests its isomer shifts missed 16 measured ones by 0.5 mm/s on average, and its quadrupole couplings missed 83 measured ones of various elements, three of them Sb's, by 10% in the median."}, "notes": ["The parameters are for atoms at rest. Velocities are for the γ ray of 37.13 keV. The coupling is eQVzz, for the ground level's tabulated quadrupole moment Q of −543 mb (Stone, IAEA, INDC(NDS)-0833, 2021).", "The isomer shift is against InSb, from the density at the nucleus by a straight line that is fitted to the measured shifts of 16 sites. In our tests that line put InSb itself at +0.47 mm/s, and not at zero. How well it ranks similar crystals hasn't been tested.", "Spin–orbit coupling is left out, which can move the gradients at and beside Bi and Sb. In our tests it moved some heavy elements' by next to nothing, and Bi's in Bi₂Se₃ by over half."], "structure": {"cell": {"a": 4.947, "b": 18.883, "c": 5}, "sites": [["Ba", "4c", 0, 0.1041, 0.25], ["Pd", "4c", 0, 0.3201, 0.25], ["Bi", "4c", 0, 0.7494, 0.25], ["Sb", "4c", 0, 0.4593, 0.25]], "relaxed_in": "r²SCAN+rVV10", "starting_structure": "a calculated one from the Open Quantum Materials Database"}, "values": {"sites": {"Sb": {"isomer_shift_mm_per_s": -0.52, "quadrupole_coupling_mm_per_s": -13.91, "Vzz_1e21_V_per_m2": 31.7, "asymmetry": 0.66, "Vzz_axis": "along c"}}}, "ground_state": {"method": "r²SCAN+rVV10", "program": "dft", "energy_above_hull_meV_per_atom": 17, "magnetic_order": "none"}, "notes_on_the_results": {"notes": ["By Löwdin's projections, Sb's valence shell holds 1.61 s and 3.48 p electrons, of which the p orbital along the axis of Vzz holds 0.93 electrons, and the two across it 1.27 each on average. These counts move charge from anions to cations, so they compare only between sites with like neighbours, and to about 0.03 electron. In our tests such counts followed large changes of a gradient, but not always those of about 10%. In a few test crystals an s electron was worth about −19 mm/s of shift, and a p electron +1."]}, "run_times": {"this_property": ["r²SCAN+rVV10 single point with electric field gradients, 2 runs (8 atoms): 16 s (800 k-points) and 29 s (1,728 k-points) on 16 vCPUs (AMD EPYC).", "r²SCAN+rVV10 single point (8 atoms, 384 k-points): 19 s on 16 vCPUs (Intel Xeon).", "Together these used 17 vCPU-minutes."]}}